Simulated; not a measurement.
{"formula": "Na3UF7", "space_group": "Cm", "property": "magnetic ground state among collinear orders", "method": {"name": "r²SCAN+U (U = 1 eV on uranium)", "program": "dft", "known_error": "On oxides and halides of Ce and uranium we have tested it on only two measured magnets, which are too few to give its error."}, "notes": ["The moments are spins alone, and a site's is that within a sphere whose radius is about 0.4 of its atom's shortest bond.", "The values with spin–orbit coupling rest on a further run, with no atom moved and the spins started along c. All the others leave it out. A small change in an actinide's spin doesn't show that the coupling matters little.", "The moments on uranium are the spins alone, without the orbital moment, which opposes the spin and is usually as large or larger. The real moments on uranium, and their order, may be quite different, or they may vanish.", "In our tests on UO₂, CeO₂ and CeF₃, the gap in r²SCAN+U was about 1 to 3 eV too narrow (against the measured gaps in Chen and Kaltsoyannis, J. Phys. Chem. C 126, 11426, 2022; Lukens et al., Chemical Science, 2023; and Itoh et al., Journal of Luminescence, 2009).", "With spin–orbit coupling a gap in r²SCAN+U is usually too narrow, so it needn't be nearer the real one than the gap without."], "caution": "Some of these results are doubtful; see the notes after them.", "values": {"magnetic_order": "ferromagnetic", "kind_of_order_is_decided_in_this_method": false, "net_moment_μB_per_formula_unit": 2.0, "magnetisation_T": 0.14, "site_moments_μB": {"U": 1.67}, "with_spin_orbit": {"sizes_of_spin_moments_μB": {"U": 1.57}, "net_spin_moment_μB_per_formula_unit": 1.9}, "without_it_on_the_same_k_points": {"sizes_of_spin_moments_μB": {"U": 1.67}, "net_spin_moment_μB_per_formula_unit": 2.0}}, "structure": {"cell": {"a": 7.677, "b": 8.149, "c": 6.431, "beta": 123.84}, "sites": [["Na", "2a", 0, 0, 0], ["Na", "4b", 0.0364, 0.2677, 0.5977], ["U", "2a", 0.49, 0, 0.0635], ["F", "2a", 0.1337, 0, 0.7652], ["F", "2a", 0.3537, 0, 0.292], ["F", "2a", 0.6638, 0, 0.8791], ["F", "4b", 0.19, 0.3159, 0.3541], ["F", "4b", 0.4044, 0.2413, 0.8597]], "relaxed_in": "r²SCAN+U (U = 1 eV on uranium)", "starting_structure": "a calculated one from the Alexandria database"}, "ground_state": {"method": "r²SCAN+U", "program": "dft", "energy_above_hull_meV_per_atom": 50}, "notes_on_the_results": {"notes": ["The lowest orders that were compared lie within 1 meV per magnetic atom of each other, so in this method the crystal would order only below about 10 K, if at all, unless other pairs of spins couple more strongly.", "The magnetic order is undecided, since the lowest states are too close to rank with confidence. One of them has opposed spins and no net moment, and the values are for another.", "This is the lowest state found from nine collinear starts. With the full k-points, and relaxed only where that promised a gain, the best other state, in which the share of U–U pairs that are opposed is all at 5.58 Å, all at 5.61 Å and all at 6.43 Å, lies within 0.1 meV per U of it.", "An order of the f orbitals strains the crystal by up to 0.5% and shifts atoms by up to 0.06 Å, which is averaged out in the structure that is given. Before that averaging, U has 7 F at 2.21 to 2.31 Å.", "The electrons with a U may settle in several states, and this is the lowest that a search found in this cell. The orbitals with a U have less symmetry than the starting structure, and the atoms were free to follow."]}}